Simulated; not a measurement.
{"formula": "C12H24N3O12Tb", "space_group": "R3", "property": "effective masses", "method": {"name": "r²SCAN+rVV10 without spin–orbit coupling or phonons, as the bare bands' conductivity masses, averaged over each edge's carriers at 300 K", "program": "Our DFT code and BoltzTraP2 26.3.1"}, "notes": ["A carrier's mass is the harmonic mean over directions.", "The distance to the next band is the least at one k-point, among the states within 0.1 eV of the edge.", "A density-of-states mass gives the effective density of states at 300 K, and can lie under the conductivity mass where a band isn't parabolic.", "Real 4f levels, which are left out, can lie within the gap, and then take the place of a band edge.", "Coordinates of k are in the reciprocal axes of the conventional cell.", "The remaining notes are on the crystal's structure and ground state.", "Tb is calculated as trivalent, with its 4f electrons held in the core, so their moment and levels are left out. Its PAW file is pslibrary's, regenerated with an added f projector that was set by agreement with VASP.", "Tb's filled 4f level can really lie above the anions' bands, and narrow the gap greatly.", "The gap in r²SCAN+rVV10 is usually too narrow, unless a real 4f level lies inside it."], "values": {"electron_mass_mₑ": 10, "electron_masses_by_direction_mₑ": {"in the ab plane": 16, "along c": 5.6}, "electron_density_of_states_mass_mₑ": 11, "effective_density_of_conduction_states_at_300_K_per_cm3": 9.4e+20, "conduction_bottom_at": "zone-boundary point k = (0.5, 0, 0.5)", "distance_to_the_next_conduction_band_eV": 0.0, "hole_mass_mₑ": 18, "hole_masses_by_direction_mₑ": {"in the ab plane": 30, "along c": 10}, "hole_density_of_states_mass_mₑ": 12, "effective_density_of_valence_states_at_300_K_per_cm3": 1.1e+21, "valence_top_at": "near k = (0.97, −0.96, 0.04)", "distance_to_the_next_valence_band_eV": 0.0}, "structure": {"cell": {"a": 15.96, "c": 5.913}, "sites": [["N", "9b", 0.0786, 0.5957, 0.0062], ["H", "9b", 0.0099, 0.1108, 0.3068], ["H", "9b", 0.0283, 0.3961, 0.1751], ["H", "9b", 0.0281, 0.4852, 0.3529], ["H", "9b", 0.0192, 0.7321, 0.0459], ["H", "9b", 0.0439, 0.8273, 0.4849], ["H", "9b", 0.1425, 0.415, 0.5604], ["H", "9b", 0.1521, 0.7302, 0.857], ["H", "9b", 0.1853, 0.0582, 0.4772], ["Tb", "3a", 0, 0, 0.7289], ["C", "9b", 0.0134, 0.5011, 0.9933], ["C", "9b", 0.0121, 0.7873, 0.1388], ["C", "9b", 0.0324, 0.8687, 0.9761], ["C", "9b", 0.1124, 0.3375, 0.5353], ["O", "9b", 0.0434, 0.122, 0.0363], ["O", "9b", 0.1144, 0.0189, 0.4597], ["O", "9b", 0.1542, 0.1498, 0.7814], ["O", "9b", 0.1594, 0.3613, 0.1441]], "relaxed_in": "r²SCAN+rVV10", "starting_structure": "a measured one from the Crystallography Open Database"}, "ground_state": {"method": "r²SCAN+rVV10", "program": "our DFT code", "energy_above_hull_meV_per_atom": 89, "magnetic_order_without_4f_moments": "none"}, "notes_on_the_results": {"notes": ["The remaining notes are on the crystal's structure and ground state.", "Its volume ends 8% smaller than in the measured structure from which it began. The calculation leaves out thermal and zero-point expansion."], "on_the_method": {"known_error": "We have no test on crystals of molecules or on bands as narrow as its electrons' and holes', whose masses depend strongly on the functional, and whose real carriers often hop as small polarons."}}, "run_times": {"this_property": ["Our DFT code, r²SCAN+rVV10 single point with band energies, 6 runs (52 atoms, 28 k-points): from 11 s (bands at 3 k-points) to 70 s (bands at 320 k-points) on 16 vCPUs (AMD EPYC), summing to 3.9 min.", "BoltzTraP2, band interpolation and Boltzmann transport (52 atoms, 12 bands, 170 irreducible k-points): 6 s on 4 vCPUs (AMD EPYC).", "Together these used 63 vCPU-minutes."]}}